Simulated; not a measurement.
{"conductor": "Ni2Si (δ phase)", "space_group": "Pnma (62)", "shape": "a free-standing (001) film with both faces ending in Ni that, as cut, lies 0.64 Å above the next layer, of Si", "atoms_in_the_bare_cut's_repeat": "Ni20Si10", "nominal_thickness_nm_at_r²SCAN's_lattice": 1.75, "series": ["The (001) films of Ni2Si (δ phase) with both faces ending in Ni that, as cut, lies 0.64 Å above the next layer, of Si", "Conductors' bare films of about 1.8 nm in thickness"], "about": "The ballistic conductance counts the channels that are open along the current, with the atoms at rest. It's the most that this perfect periodic structure could pass, with ideal contacts, and isn't a resistivity: a real line conducts far less once it's longer than a mean free path, and roughness can scatter its surface's states most.", "method": "Plane-wave PAW DFT in VASP, in r²SCAN, PBEsol and RPBE, at 450 eV, with the datasets Si and Ni, about 15 Å of vacuum and no dipole correction. The structure is r²SCAN's, and in PBEsol and RPBE it's scaled evenly to that method's own bulk volume, without being relaxed again. The self-consistent run, which gives the work function, has a Gaussian smearing of 0.06 eV, and k-points that span 60 Å or more. In its fixed potential we took the bands and their slopes at 130 k-points in r²SCAN. Our own script then continued each level linearly across its cell of that mesh, found the chemical potential at 300 K, and averaged the number of open channels over the electrons' energies. The bulk's values are calculated likewise, along the same direction. The nominal thickness is that of a layer that holds the conductor's atoms at the bulk's mean volume for an atom. The excess energy is at 0 K, over as much of the bulk crystal as its atoms make. 1 fΩ m² is 10⁻¹⁵ Ω m², and one quantum is 77.5 µS.", "structure_found_by": "It's a flat cut through the crystal. It keeps r²SCAN's bulk lattice along its plane, in the shortest repeat. PBEsol relaxed all its atoms, both as cut and from a shaken start with no symmetry. The shaken one ended no lower, to within 9 meV, so r²SCAN then relaxed the other. Longer repeats and other packings weren't searched, so it needn't be the lowest form, and a real film might reconstruct or break up. r²SCAN's relaxation has 0.1 eV of smearing, and k-points that span 40 Å or more. With those it also tried a start with parallel moments and one with mixed signs. No moment of 0.1 μB stayed that lowers the cell by 3 meV, so the final runs start with no spin.", "tests": "Our sums gave free electrons' exact conductance within 1% in one, two and three dimensions, but they can miscount at a node or a small gap, usually upwards, unless the mesh there is very fine. Several metals' bulk conductances are within about 1% of those that a second code, our DFT code, gave by another method, and CoSi's and CuAl2's within 3%. A finer mesh moved most tested bulks' by at most about 1%. In seven films, of Cu, Ru, Mo, NiAl, MoP, CoSi and NbAs, a cutoff of 600 eV, 5 Å more vacuum, denser k-points or a finer mesh for the bands moved r²SCAN's conductance by at most 1.1%, its excess energy by 0.4% and its work function by 0.03 eV (0.7%). ", "lab_check": "The conductance hasn't been checked against measurements. The work functions missed our check, on 24 clean faces of ten elements, in films of 1.5 nm or more, against Derry, Kern and Worth's recommended values (as arXiv:1902.07811 quotes them). On average r²SCAN's were 0.28 eV (5.9%) off, PBEsol's 0.20 eV (4.2%) and RPBE's 0.41 eV (8.7%), mostly too low, where our mark was 5%. Their changes between faces were 38 to 43% off, against a mark of 35%, though about 89% had the right sign.", "results": {"r²SCAN": {"ballistic_conductance_along": {"[010]": {"in_quanta_of_2e2_over_h_per_nm_of_width": 12.5, "per_area_of_the_cross_section_per_fOhm_m2": 0.553, "the_bulk's_per_fOhm_m2": 0.651, "over_the_bulk's": 0.849, "quanta_with_the_chemical_potential_shifted_by_eV": {"-0.2": 10.9, "-0.1": 11.7, "+0.1": 13.2, "+0.2": 15.1}, "conductivity_over_the_bulk's_if_all_states_had_one_lifetime": 0.7}, "[100]": {"in_quanta_of_2e2_over_h_per_nm_of_width": 10.5, "per_area_of_the_cross_section_per_fOhm_m2": 0.464, "the_bulk's_per_fOhm_m2": 0.68, "over_the_bulk's": 0.682, "quanta_with_the_chemical_potential_shifted_by_eV": {"-0.2": 10.0, "-0.1": 10.6, "+0.1": 10.6, "+0.2": 11.3}, "conductivity_over_the_bulk's_if_all_states_had_one_lifetime": 0.518}}, "density_of_states_at_the_chemical_potential_per_eV_and_atom_of_the_conductor": 0.475, "the_bulk's_density_of_states": 0.499, "work_function_eV": 4.7, "excess_energy_eV_per_atom": 0.168, "excess_energy_per_nominal_surface_J_m2": 2.21}, "PBEsol": {"lengths_scaled_by": 0.9987, "ballistic_conductance_along": {"[010]": {"in_quanta_of_2e2_over_h_per_nm_of_width": 12.6, "per_area_of_the_cross_section_per_fOhm_m2": 0.557, "the_bulk's_per_fOhm_m2": 0.66, "over_the_bulk's": 0.844, "quanta_with_the_chemical_potential_shifted_by_eV": {"-0.2": 10.8, "-0.1": 11.8, "+0.1": 13.2, "+0.2": 15.3}, "conductivity_over_the_bulk's_if_all_states_had_one_lifetime": 0.687}, "[100]": {"in_quanta_of_2e2_over_h_per_nm_of_width": 10.6, "per_area_of_the_cross_section_per_fOhm_m2": 0.467, "the_bulk's_per_fOhm_m2": 0.686, "over_the_bulk's": 0.681, "quanta_with_the_chemical_potential_shifted_by_eV": {"-0.2": 9.65, "-0.1": 10.4, "+0.1": 10.6, "+0.2": 11.5}, "conductivity_over_the_bulk's_if_all_states_had_one_lifetime": 0.514}}, "density_of_states_at_the_chemical_potential_per_eV_and_atom_of_the_conductor": 0.495, "the_bulk's_density_of_states": 0.523, "work_function_eV": 4.77, "excess_energy_eV_per_atom": 0.178, "excess_energy_per_nominal_surface_J_m2": 2.35}, "RPBE": {"lengths_scaled_by": 1.0194, "ballistic_conductance_along": {"[010]": {"in_quanta_of_2e2_over_h_per_nm_of_width": 12.3, "per_area_of_the_cross_section_per_fOhm_m2": 0.534, "the_bulk's_per_fOhm_m2": 0.645, "over_the_bulk's": 0.828, "quanta_with_the_chemical_potential_shifted_by_eV": {"-0.2": 10.0, "-0.1": 11.7, "+0.1": 13.2, "+0.2": 15.4}, "conductivity_over_the_bulk's_if_all_states_had_one_lifetime": 0.666}, "[100]": {"in_quanta_of_2e2_over_h_per_nm_of_width": 10.6, "per_area_of_the_cross_section_per_fOhm_m2": 0.461, "the_bulk's_per_fOhm_m2": 0.659, "over_the_bulk's": 0.7, "quanta_with_the_chemical_potential_shifted_by_eV": {"-0.2": 9.02, "-0.1": 10.2, "+0.1": 10.9, "+0.2": 12.0}, "conductivity_over_the_bulk's_if_all_states_had_one_lifetime": 0.53}}, "density_of_states_at_the_chemical_potential_per_eV_and_atom_of_the_conductor": 0.527, "the_bulk's_density_of_states": 0.561, "work_function_eV": 4.52, "excess_energy_eV_per_atom": 0.138, "excess_energy_per_nominal_surface_J_m2": 1.75}}, "agreement_on_the_conductance_per_area": {"[010]": {"range_across_methods_as_percent_of_their_mean": 4, "it_is": "below the bulk's in every method"}, "[100]": {"range_across_methods_as_percent_of_their_mean": 1, "it_is": "below the bulk's in every method"}}, "inside_the_film": {"about": "In r²SCAN. The shares of the conductance along [010] weigh each state by its projections on the atoms' spheres, which favour d orbitals.", "layers": 30, "spacings_of_the_top_layers_in_the_bulk_and_here_A": [[0.642, 0.449], [0.381, 0.417], [0.841, 0.785]], "percent_of_the_conductance_by_layer_from_the_top": [["Ni", 5.6], ["Si", 0.9], ["Ni", 4.8], ["Ni", 4.2], ["Si", 0.7], ["Ni", 3.8], ["Ni", 5.0], ["Si", 0.7], ["Ni", 4.6], ["Ni", 4.6], ["Si", 0.7], ["Ni", 4.7], ["Ni", 4.7], ["Si", 0.7], ["Ni", 4.5], ["Ni", 4.5], ["Si", 0.7], ["Ni", 4.7], ["Ni", 4.7], ["Si", 0.7], ["Ni", 4.6], ["Ni", 4.6], ["Si", 0.7], ["Ni", 5.0], ["Ni", 3.8], ["Si", 0.7], ["Ni", 4.2], ["Ni", 4.8], ["Si", 0.9], ["Ni", 5.6]]}, "structure_in_r²SCAN": {"repeat_A": [[3.6987, 0.0, 0.0], [0.0, 4.9354, 0.0]], "currents'_directions": {"[010]": [1.0, 0.0, 0.0], "[100]": [0.0, -1.0, 0.0]}, "atoms_A": [["Ni", 4.623, 0.248, 7.662], ["Si", 2.774, 3.986, 8.11], ["Ni", 2.774, 1.688, 8.527], ["Ni", 4.623, 3.272, 9.312], ["Si", 4.623, 1.039, 9.742], ["Ni", 2.774, -0.243, 10.419], ["Ni", 2.774, 2.234, 11.004], ["Si", 4.623, 3.496, 11.62], ["Ni", 4.623, 0.828, 12.019], ["Ni", 2.774, 4.079, 12.872], ["Si", 2.774, 1.417, 13.242], ["Ni", 4.623, 2.667, 13.888], ["Ni", 4.623, 0.207, 14.514], ["Si", 2.774, 3.891, 15.15], ["Ni", 2.774, 1.627, 15.521], ["Ni", 4.623, 3.308, 16.379], ["Si", 4.623, 1.044, 16.75], ["Ni", 2.774, -0.207, 17.386], ["Ni", 2.774, 2.269, 18.012], ["Si", 4.623, 3.518, 18.658], ["Ni", 4.623, 0.856, 19.028], ["Ni", 2.774, 4.107, 19.881], ["Si", 2.774, 1.439, 20.28], ["Ni", 4.623, 2.701, 20.896], ["Ni", 4.623, 0.243, 21.481], ["Si", 2.774, 3.896, 22.158], ["Ni", 2.774, 1.664, 22.588], ["Ni", 4.623, 3.247, 23.373], ["Si", 4.623, 0.95, 23.79], ["Ni", 2.774, -0.248, 24.238]]}, "run_times": ["r²SCAN relaxation of a bulk crystal, in VASP, 2 runs (12 atoms): 238 to 908 s each on 16 vCPUs (AMD EPYC, Intel Xeon).", "r²SCAN bands of a bulk crystal, in VASP (12 atoms): 1,450 s on 32 vCPUs (AMD EPYC).", "PBEsol relaxation of a bulk crystal, in VASP, 2 runs (12 atoms): 142 to 375 s each on 16 vCPUs (AMD EPYC, Intel Xeon).", "PBEsol bands of a bulk crystal, in VASP (12 atoms): 444 s on 32 vCPUs (AMD EPYC).", "RPBE relaxation of a bulk crystal, in VASP, which ended unfinished (12 atoms): 739 s on 16 vCPUs (Intel Xeon).", "RPBE relaxation of a bulk crystal, in VASP (12 atoms): 558 s on 16 vCPUs (AMD EPYC).", "RPBE bands of a bulk crystal, in VASP (12 atoms): 867 s on 32 vCPUs (AMD EPYC).", "PBEsol relaxation of a film, in VASP, 2 runs (30 atoms): 426 to 2,223 s each on 32 vCPUs (AMD EPYC, Intel Xeon).", "r²SCAN relaxation of a film, in VASP (30 atoms): 1,768 s on 32 vCPUs (Intel Xeon).", "r²SCAN single point of a film, in VASP, 2 runs (30 atoms): 2,120 to 2,471 s each on 32 vCPUs (AMD EPYC, Intel Xeon).", "r²SCAN bands of a film, in VASP (30 atoms): 3,455 s on 32 vCPUs (AMD EPYC).", "r²SCAN single point of a bulk crystal, in VASP (12 atoms): 1,030 s on 16 vCPUs (AMD EPYC).", "PBEsol bands of a film, in VASP (30 atoms): 2,118 s on 32 vCPUs (AMD EPYC).", "PBEsol single point of a bulk crystal, in VASP (12 atoms): 238 s on 16 vCPUs (AMD EPYC).", "RPBE bands of a film, in VASP (30 atoms): 2,423 s on 32 vCPUs (Intel Xeon).", "RPBE single point of a bulk crystal, in VASP (12 atoms): 512 s on 16 vCPUs (AMD EPYC)."]}